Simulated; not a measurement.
{"title": "HF splitting its H–F bond, from starts over Ti and O, on bare rutile TiO₂(110)", "sort": "an etchant's dissociation", "process": "chemical etching, by neutral molecules or atoms in a vacuum, with no ions, light or solvent", "equation": "the surface + HF(g) → F (on 1 Ti) + H (on 1 O)", "notation": "A star marks an atom that is bound to the rest of the solid, a dot a dangling bond, and (g) one molecule or atom in the gas.", "surface": "bare rutile TiO₂(110).", "molecules": ["HF, hydrogen fluoride"], "series": [{"series": "A molecule parts over two of the surface's atoms (the proton's relay: none; the surface: bare rutile TiO₂(110); the atoms to which its halves are drawn: Ti and O)", "what_changes": "the etchant", "here": "HF"}, {"series": "A molecule parts over two of the surface's atoms (the etchant: HF; the proton's relay: none; the atoms to which its halves are drawn: a cation and O)", "what_changes": "the surface and its site", "here": "bare rutile TiO₂(110); Ti and O"}, {"series": "A molecule parts over two of the surface's atoms (the etchant: HF; the proton's relay: none; the surface: bare rutile TiO₂(110); the atoms to which its halves are drawn: Ti and O; the earlier steps' gas: HF)", "what_changes": "the number of earlier steps on that atom", "here": "0"}], "method": {"slab": "The slab was cut from the bulk crystal, with 3 trilayers, of which the lowest is held. Its back has split water, which stands in for the crystal below. For this record DFT relaxed all but the 54 held atoms of the slab's 126 (Ti₃₆H₁₂O₇₈), in a periodic cell of 10.97 by 10.97 Å at 72° (1.15 nm²) that is 25 Å high.", "dft": "Plane-wave PAW DFT, with a cutoff of 570 eV (around which the plane waves fade out), a 2×2 mesh of k-points shifted from Γ by 0.5 and 0.5 of a step, Gaussian smearing of 0.01 eV and a dipole correction. Each gas is one molecule in a box, at the same cutoff. Structures were converged on r²SCAN+rVV10's own forces, to 0.03 eV/Å unless a doubt says otherwise, by our optimiser, in which a learned potential only chooses the next point. Each energy is then a single point with a search for lower electronic states, magnetic ones included. The values in HSE06-D3(BJ), rev-vdW-DF2, RPBE and ωB97M-V are such single points on r²SCAN+rVV10's structures, and not those methods' own minima or saddles. RPBE has no dispersion term, so can put a state that dispersion binds, as it does a large adsorbed molecule, far too high.", "search": "Paths were searched with the potential PET-MAD (PET-MAD-S 1.6, learned from r²SCAN without spin), with D3(BJ) added. From 2 choices of reacting atoms it relaxed 80 poses with the bonds half made, tried to climb from 2 of them to saddles, and drove the bonds from 10 other starts, and found 10 paths, repeats included. One of the lowest paths was then tried in DFT. A lower path, or another reaction altogether, may exist. Any barrier between the gas and the path's start wasn't searched for in DFT. Beside those counts, a second search from 22 new starts, with another learned potential, offered DFT one further path.", "zero_point_terms": "They are harmonic, from the vibrations of 11 atoms at and around the reacting bonds, with all the others held."}, "known_errors": ["This sort of step hasn't been checked against measurements. Where 17 saddles from the same search were set against experiments, mostly for small molecules on silicon and metals, r²SCAN+rVV10's energy from the gas was off by 0.38 eV on average (70% of their mean size), and too low in 16.", "In a random 44 steps with a whole barrier, a harder search from another seed moved that by a mean 0.04 eV (3%), and lowered no highest saddle by over 0.05 eV, but in two it found only a barrier 0.3 or 0.5 eV (5 or 48%) higher. Of eight with a partial or stray path, it lowered one by 1.05 eV (75% of those barriers' mean). Of 11 with no barrier, it gave a saddle in one. ", "Energies are electronic ones, extrapolated to no smearing, with no zero-point, thermal or entropy terms and no spin–orbit coupling. They hold for this slab and coverage, and the slab's size wasn't varied for this case."], "doubts": ["Some of these results are doubtful; see the notes after them."], "reacting_bonds": {"mechanism_searched": "The molecule's F is drawn towards Ti, but may end elsewhere. Its H is drawn towards O, but may end elsewhere.", "site_and_mechanism": "over two atoms that aren't bonded", "bonds_to_break": ["F127–H128"], "pairs_that_the_search_drew_together": ["Ti97–F127", "O124–H128"]}, "outcome": "No barrier was found along this path. DFT followed it downhill to the reacted state. It starts 0.25 eV below the reactants apart, with the gas's nearest atom 2.4 Å from one of the surface's.", "values": [{"quantity": "barrier from the path's start to its end", "definition": "No saddle was found, in r²SCAN+rVV10. The other methods didn't test that.", "eV": {"r²SCAN+rVV10": 0.0}}, {"quantity": "reaction energy", "definition": "The energy of the path's end less that of the reactants apart. It's negative where the step releases energy. The product is the minimum in which this path ends, and may not be the lowest.", "eV": {"r²SCAN+rVV10": -1.71, "HSE06-D3(BJ)": -1.64, "rev-vdW-DF2": -1.48, "RPBE": -1.01, "ωB97M-V": -1.75}, "agreement": "The slab's 4 methods with dispersion agree on the sign, and span 0.27 eV, or 16% of r²SCAN+rVV10's value. RPBE, without dispersion, has the same sign as r²SCAN+rVV10.", "zero_point_term_to_add_eV": {"r²SCAN+rVV10": 0.09}}], "notes": ["A separate search over sites and conformers found no product of this equation alone that lies more than 0.05 eV below this path's."], "states": {"about": "All of these are r²SCAN+rVV10's, unless a key names another method. An atom's number is its place in the cell, and a bonded neighbour is any atom within about 1.3 times the sum of the covalent radii, which at a saddle can be a mere contact. Energies count from the surface before the step, with any arriving gas far away. Stiff vibrations are the harmonic ones above 1300 cm⁻¹, of the atoms around the reacting bonds alone. A slab's gap and edges are those of the whole thin slab at its k-points, surface states and underside included, so they aren't the material's own. Those points omit Γ, so they can overstate even the slab's gap, and serve only to compare states. Where a molecule has no bound empty level, its LUMO is a state of its box. The dipole is the whole cell's, and is positive where its positive end is on top.", "in_order": [{"state": "the surface before the step", "is": "a minimum", "bonded_neighbours_Å": {"Ti97": "O85 1.80, O109 1.94, O118 1.94, O114 1.94, O117 1.94", "O124": "Ti106 1.82, Ti105 1.82"}, "bader_charges_e": {"Ti97": 2.33, "O124": -1.04}, "gap_eV": {"r²SCAN+rVV10": 2.38, "HSE06-D3(BJ)": 3.51}, "band_edges_from_the_vacuum_eV": {"r²SCAN+rVV10": {"highest_filled": -7.6, "lowest_empty": -5.22}, "HSE06-D3(BJ)": {"highest_filled": -8.33, "lowest_empty": -4.82}}, "dipole_e_Å": -0.52}, {"state": "the arriving gas", "is": "a molecule of HF", "lengths_Å": {"F127–H128": 0.92}, "stiff_vibrations_per_cm": [4095], "bonded_neighbours_Å": {"F127": "H128 0.92", "H128": "F127 0.92"}, "bader_charges_e": {"F127": -0.72, "H128": 0.72}, "homo_lumo_gap_eV": {"r²SCAN+rVV10": 9.73, "HSE06-D3(BJ)": 10.74}}, {"state": "the path's start", "is": "no minimum, but the point from which DFT's free relaxation began, as the potential's search placed it", "energy_eV": -0.25, "lengths_Å": {"F127–H128": 0.93, "Ti97–F127": 4.14, "O124–H128": 2.42}}, {"state": "the path's end", "is": "a minimum", "energy_eV": -1.71, "lengths_Å": {"F127–H128": 2.38, "Ti97–F127": 1.78, "O124–H128": 0.96}, "stiff_vibrations_per_cm": [3782], "bonded_neighbours_Å": {"Ti97": "F127 1.78, O109 1.95, O114 1.95, O118 1.97, O117 1.97, O85 2.20", "O124": "H128 0.96, Ti106 2.01, Ti105 2.01", "F127": "Ti97 1.78", "H128": "O124 0.96"}, "bader_charges_e": {"Ti97": 2.4, "O124": -1.24, "F127": -0.63, "H128": 0.62, "sum over the atoms from the gas": -0.01}, "gap_eV": {"r²SCAN+rVV10": 2.42, "HSE06-D3(BJ)": 3.58}, "dipole_e_Å": -0.5, "other_bonds_since_the_reactants": "O85–Ti97 parted"}]}, "structures": {"about": "Positions in Å of the reacting groups and the atoms that hold them, with the vacuum along +z. The minima and saddles are r²SCAN+rVV10's. The slab is periodic in its plane, so two bonded atoms may be printed a cell apart.", "the path's start": "O85 3.33 10.46 12.85; Ti97 3.33 10.45 14.65; Ti105 4.05 6.97 15.03; Ti106 6.43 8.71 15.03; O109 3.80 12.31 14.96; O114 1.41 10.57 14.96; O117 2.85 8.60 14.96; O118 5.24 10.34 14.96; O124 5.23 7.85 16.11; F127 4.03 9.45 18.61; H128 4.54 8.77 18.23", "the path's end": "O85 3.33 10.45 12.85; Ti97 3.34 10.43 15.05; Ti105 3.96 6.88 14.88; Ti106 6.54 8.77 14.88; O109 3.82 12.32 14.94; O114 1.40 10.54 14.94; O117 2.85 8.53 14.86; O118 5.30 10.33 14.86; O124 5.21 7.88 16.11; F127 3.45 10.28 16.82; H128 4.86 8.36 16.86"}, "notes_on_the_results": {"doubts": ["Binding on this face swings with the number of layers. On the bare slab, split water is bound about 0.1 eV (8%) more strongly than the mean for six and seven layers, and NH₃ within 2% of it. The slab's highest filled level lies in its lower half, about 0.3 eV inside the upper half's gap."]}, "run_times": ["search for the step's paths with the learned potential PET-MAD and D3(BJ) (128 atoms): 454 s on 16 vCPUs (Intel Xeon).", "starts for a second search with the learned potential PET-MAD and D3(BJ) (128 atoms): 394 s on 8 vCPUs (AMD EPYC).", "searches for saddles and their ends with a learned potential, and not DFT (128 atoms): 10 s on one shared H100.", "single points on a second search's paths with the learned potential PET-MAD and D3(BJ) (128 atoms): 83 s on 4 vCPUs (AMD EPYC).", "r²SCAN+rVV10 relaxation, with the learned potential PET-MAD choosing the steps, 2 runs (126 to 128 atoms): 129 to 271 s each on 16 vCPUs (Intel Xeon).", "r²SCAN+rVV10 single point, with a search for lower electronic states, 4 runs (126 to 128 atoms): 287 to 432 s each on 16 vCPUs (Intel Xeon).", "r²SCAN+rVV10 relaxation of a molecule in the DFT code, with the learned potential PET-MAD choosing the steps (2 atoms): 11 s on 8 vCPUs (AMD EPYC).", "r²SCAN+rVV10 single point of a molecule in the DFT code, with a search for lower electronic states (2 atoms): 17 s on 8 vCPUs (AMD EPYC).", "r²SCAN+rVV10 search for saddles and their ends in the DFT code, with the learned potential PET-MAD choosing the steps (128 atoms): 331 s on 16 vCPUs (AMD EPYC).", "search for the lowest product with the learned potential PET-MAD and D3(BJ) (128 atoms): 523 s on 16 vCPUs (Intel Xeon).", "rev-vdW-DF2 single point of a molecule in the DFT code, with a search for lower electronic states (2 atoms): 9 s on 8 vCPUs (AMD EPYC).", "RPBE single point of a molecule in the DFT code, with a search for lower electronic states (2 atoms): 6 s on 8 vCPUs (AMD EPYC).", "HSE06-D3(BJ) single point of a molecule in the DFT code, with a search for lower electronic states (2 atoms): 12 s on 8 vCPUs (AMD EPYC).", "ωB97M-V single point of a molecule in the DFT code, with a search for lower electronic states (2 atoms): 30 s on 8 vCPUs (AMD EPYC).", "rev-vdW-DF2 single point, with a search for lower electronic states, 2 runs (126 to 128 atoms): 216 to 541 s each on 16 vCPUs (Intel Xeon).", "RPBE single point, with a search for lower electronic states, 2 runs (126 to 128 atoms): 94 to 172 s each on 16 vCPUs (AMD EPYC, Intel Xeon).", "HSE06-D3(BJ) single point, with a search for lower electronic states, 2 runs (126 to 128 atoms): 1,068 to 2,989 s each on 16 vCPUs (AMD EPYC, Intel Xeon).", "ωB97M-V single point, with a search for lower electronic states (126 atoms): 7,978 s on 16 vCPUs (Intel Xeon).", "a run of the DFT code that needed more memory (128 atoms): 4,099 s on 16 vCPUs (Intel Xeon).", "ωB97M-V single point, with a search for lower electronic states (128 atoms): 3,440 s on 32 vCPUs (Intel Xeon).", "r²SCAN+rVV10 force constants by finite differences in the DFT code, 2 runs (126 to 128 atoms): 923 to 2,273 s each on 16 vCPUs (AMD EPYC, Intel Xeon).", "r²SCAN+rVV10 force constants by finite differences in the DFT code (2 atoms): 25 s on 8 vCPUs (AMD EPYC)."]}